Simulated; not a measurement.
{"formula": "BaMgAgAl2", "space_group": "Imm2", "property": "magnetic moments under pressure", "method": {"name": "r²SCAN, from cells of slightly less and more volume with the shape and atoms relaxed, at 0 K", "program": "dft", "known_error": "In our tests of r²SCAN on three strongly magnetic metals, the net moment's fall with pressure was within 12% of the measured one in two of them, but three times too small in YFe₂, and in 29 crystals whose d ln m/d ln V was 1 or more, another meta-GGA found no magnetic order in half, and typically differed by a factor of two in the rest."}, "caution": "The crystal's structure or ground state is in some doubt; see the notes after the results.", "structure": {"cell": {"a": 4.551, "b": 4.71, "c": 11.688}, "sites": [["Ba", "2a", 0, 0, 0], ["Mg", "2b", 0, 0.5, 0.2516], ["Ag", "2a", 0, 0, 0.6173], ["Al", "2a", 0, 0, 0.3836], ["Al", "2b", 0, 0.5, 0.7513]], "relaxed_in": "r²SCAN", "starting_structure": "a calculated one from the Alexandria database"}, "values": {"log_moment_slope_with_log_volume": -0.67, "hydrostatic_bulk_modulus_GPa": 47.9}, "ground_state": {"method": "r²SCAN", "program": "dft", "energy_above_hull_meV_per_atom": 36, "magnetic_order": "ferromagnetic", "kind_of_order_is_decided_in_this_method": false}, "notes_on_the_results": {"notes": ["With 2% less and more volume (steps of 0.02 in ln V), and the shape and atoms relaxed, in the same magnetic order, the pressure changes by +1.00 and −0.92 GPa, which is a bulk modulus of 47.9 GPa. Each 1% of volume changes a by 0.31%, b by 0.33% and c by 0.36%.", "The integral of the spin density's size, which is 0.06 μB per atom, changes by +1.41% when squeezed and by −1.26% when stretched, so d ln m/d ln V is −0.67. The net moment changes by +0.004 and −0.004 μB per formula unit.", "The remaining notes are on the crystal's structure and ground state.", "The magnetic order is undecided, since no order with opposed spins was tried. DFT often gives a metal weak moments that the real one lacks, so this one's may not be real."]}, "run_times": {"this_property": ["r²SCAN relaxation in a fixed cell, 8 runs (5 atoms, 864 k-points, spin-polarised): from 15 s (2 steps) to 35 s (4 steps) on 16 vCPUs (AMD EPYC), summing to 3.8 min."]}}